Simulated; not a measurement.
{"material": "amorphous SiO₂/largely crystalline HfO₂ with an oxide layer of 75% Ta and 25% Sr", "family": "dipole layers between amorphous silica and largely crystalline hafnia", "design": {"dopant": "Ta", "codopant": "Sr", "share": 25}, "added_cations_1e14_per_cm2": {"Sr": 1.81, "Ta": 5.44}, "method": "Learned potentials made this structure. NEP89 quenched the two films, and PET-MAD relaxed them, and then, with every mass set to 25 u, melted the middle of the stack at 5000 K, held it at 3200 K for 4.5 ps, cooled it to 1400 K in 9 ps and then to 100 K, and relaxed it. r²SCAN at 500 eV (PAW, Γ point, dipole correction) then relaxed it for up to 12 steps, towards 0.12 eV/Å. Atoms tagged 0 stayed where the potentials put them, and those tagged 2 moved as one body. The undoped stacks' and crystalline oxides' values were calculated beforehand in the DFT code, with the same PAW files. A threshold shift is the vacuum step of a blank, which is the same stack with a layer of HfO₂, less this stack's.", "check_against_measurements": "This method missed its check: for six elements, differences between mean shifts were 0.32 V off, where 0.25 was allowed and predicting no change gives 0.44. That supports a large change's direction, and not its size. The other quantities are unchecked. Measured with Sr alone, in other stacks: the most negative of five caps of unknown dose (Kirsch et al., Applied Physics Letters, 2008), whose shifts were 0.25 to 0.6 V in size (Sivasubramani et al., VLSI Symposium 2007).", "limits": "There is no silicon channel, gate metal or fixed charge, and the layer was put at the interface by hand. The potentials have no explicit long-range electrostatics. PET-MAD's energies favour large dipoles more than r²SCAN's do, so it probably exaggerates differences between layers. The slab's free faces can set its gap. The melt's height is fixed by an assumed volume for each oxide, which the added thickness mostly repeats.", "note": "This is one small glass. Its step scatters from glass to glass by 0.6 to 1.2 V, depending on the layer, so only the mean of many is a prediction. A state's shares are as the DFT code divides it among the atoms, and another division would give other shares.", "zero_of_the_shifts": "The blank only adds HfO₂ to HfO₂, which should shift nothing, yet its vacuum step lies 0.26 ± 0.05 V from that of the stack with no layer, for an unknown cause. So the zero of these shifts is unsure by about that much, and those from the blank were mostly more negative than the measured ones.", "threshold_shift_of_all_cells_V": {"mean": -0.465, "standard_error": 0.065, "cells": 127, "mean_from_the_stack_with_no_layer": -0.205}, "r2SCAN": {"vacuum_step_hafnia_less_silica_eV": -0.838, "slab_gap_eV": 3.496, "highest_filled_state_shares": {"O": 0.95, "Si": 0.0, "Hf": 0.03, "Sr": 0.01, "Ta": 0.0}, "lowest_empty_state_shares": {"O": 0.36, "Si": 0.02, "Hf": 0.04, "Sr": 0.0, "Ta": 0.58}, "threshold_shift_V": -0.428, "largest_force_left_eV_per_angstrom": 0.098, "dopants": {"Sr": {"effective_coordination_number": 5.68, "oxygen_bond_angstrom": 2.592, "share_of_its_oxygens_on_Si": 0.2, "share_of_its_oxygens_on_Hf": 0.6}, "Ta": {"effective_coordination_number": 4.77, "oxygen_bond_angstrom": 1.932, "share_of_its_oxygens_on_Si": 0.19, "share_of_its_oxygens_on_Hf": 0.67}}, "Si_O_Si_bridges": 45, "oxygens_on_one_Si": 6, "O_O_bonds": 0}, "structure_from_the_learned_potentials": {"cell_angstrom": [10.5, 10.5, 30.0], "elements": "O O Si O O O O O O Si Si O Si Si Si O O O Si O O O Si O O O Si Si O O Si O O O Si O Si O O Si O O O O O Si O Si O Si Si O O Si Si Si O O O O O Si O O O O Si Si O O O O Hf O O Hf Hf O O Hf O O O Hf O O O O O O O O O Hf O O O Hf Hf O O Hf O Hf O O Hf O Hf O Hf O O O Hf O Hf Hf O O O O O Hf Hf O Hf Hf Hf Hf O O O O O O Hf O O O O Hf O O O O O Sr O O Ta O O O Sr Ta O Ta O O O Ta O Ta Ta O O O O", "tags": "0111101110000010111110111110000101101110001000100110001101101110110101012112212111112221121122221122211112222121211112222211211211111122112222221111111111111111111111111", "positions_angstrom": [[4.499, 5.243, 8.233], [1.902, 2.394, 9.914], [5.73, 4.371, 12.218], [8.659, 4.986, 20.921], [0.573, 7.92, 12.58], [5.368, 9.921, 8.063], [6.755, 5.441, 12.96], [7.308, 9.972, 10.211], [1.825, 7.358, 10.327], [0.792, 3.009, 8.884], [7.914, 2.068, 6.609], [8.447, 5.785, 8.743], [2.76, 0.124, 5.869], [0.438, 2.083, 6.099], [8.788, 6.734, 9.965], [2.792, 8.955, 5.456], [1.665, 5.641, 12.38], [9.182, 8.216, 9.389], [0.894, 6.742, 11.505], [7.534, 6.938, 10.963], [9.769, 0.313, 9.788], [0.823, 3.657, 5.714], [3.304, 7.973, 10.561], [5.803, 1.332, 10.053], [6.205, 8.089, 12.974], [8.148, 1.725, 11.332], [1.8, 1.991, 11.482], [3.788, 9.513, 8.257], [1.086, 4.467, 8.165], [6.609, 2.054, 5.604], [2.963, 7.455, 6.286], [4.489, 6.952, 10.223], [4.731, 3.863, 5.979], [6.111, 2.954, 12.752], [4.5, 5.362, 9.826], [4.02, 1.155, 5.451], [2.863, 4.624, 12.021], [9.094, 9.346, 11.821], [3.311, 8.301, 12.174], [8.201, 5.135, 7.286], [9.337, 1.757, 5.856], [6.716, 5.608, 6.717], [0.256, 1.641, 11.824], [8.079, 3.522, 7.314], [2.84, 0.066, 7.488], [6.01, 0.874, 8.479], [5.74, 4.64, 10.582], [5.057, 2.26, 6.137], [9.622, 5.495, 6.516], [9.606, 1.685, 10.671], [6.847, 0.764, 11.161], [3.342, 8.028, 7.764], [1.396, 0.926, 5.409], [5.08, 5.308, 6.704], [9.621, 8.458, 13.037], [7.247, 6.914, 12.566], [7.493, 1.018, 7.8], [2.714, 0.704, 11.908], [4.263, 4.973, 12.706], [1.676, 6.366, 6.303], [3.121, 4.732, 10.41], [6.108, 9.534, 13.703], [9.898, 2.981, 9.73], [4.261, 6.503, 5.906], [3.494, 9.409, 9.85], [10.051, 6.164, 10.818], [0.707, 5.04, 6.653], [8.862, 9.548, 10.228], [0.707, 1.94, 7.681], [2.336, 3.162, 12.42], [5.08, 1.998, 7.75], [6.406, 0.181, 12.598], [9.045, 4.714, 23.052], [5.472, 10.155, 20.873], [8.026, 3.341, 18.246], [3.794, 2.127, 24.158], [7.294, 2.128, 24.16], [2.291, 2.285, 20.292], [5.543, 6.076, 24.533], [1.968, 0.692, 17.807], [6.062, 8.199, 17.349], [0.682, 10.192, 19.054], [8.615, 0.313, 18.47], [0.437, 1.058, 20.526], [0.29, 8.85, 22.776], [9.046, 3.271, 24.582], [3.793, 8.849, 22.773], [6.876, 9.528, 15.102], [9.408, 3.477, 15.902], [3.798, 6.128, 22.574], [8.653, 7.198, 13.329], [9.672, 9.37, 14.344], [7.288, 8.848, 22.775], [9.038, 9.962, 23.059], [7.292, 6.129, 22.574], [9.039, 0.828, 24.532], [3.609, 4.839, 18.978], [9.566, 8.952, 19.143], [5.541, 9.966, 23.062], [7.298, 3.599, 22.766], [2.043, 3.269, 24.576], [1.815, 3.845, 19.045], [7.296, 5.995, 15.851], [7.328, 6.771, 20.567], [0.518, 7.433, 18.628], [0.294, 6.13, 22.573], [5.546, 4.716, 23.051], [5.542, 0.831, 24.538], [0.29, 7.373, 24.162], [9.267, 10.167, 20.896], [3.792, 7.374, 24.162], [5.757, 4.97, 20.907], [9.038, 8.517, 24.587], [2.048, 7.292, 20.741], [9.286, 2.161, 17.265], [2.072, 10.467, 21.09], [5.158, 8.97, 19.093], [0.292, 2.126, 24.156], [2.041, 6.074, 24.529], [3.796, 3.598, 22.764], [2.042, 0.827, 24.529], [0.29, 0.879, 22.573], [9.362, 7.45, 20.583], [7.37, 0.544, 20.197], [7.288, 7.373, 24.163], [1.941, 4.853, 20.94], [3.811, 6.204, 20.423], [2.041, 9.961, 23.057], [2.284, 7.173, 17.309], [3.977, 1.182, 20.534], [2.839, 2.599, 17.531], [0.444, 2.202, 18.632], [5.87, 2.114, 20.229], [8.607, 2.127, 20.553], [3.799, 0.879, 22.575], [2.041, 8.516, 24.585], [7.361, 3.652, 20.054], [2.129, 9.321, 16.887], [7.289, 0.879, 22.576], [0.294, 3.599, 22.762], [5.539, 8.52, 24.591], [2.045, 4.713, 23.051], [9.042, 6.076, 24.531], [5.544, 3.273, 24.577], [0.168, 4.979, 19.161], [4.081, 6.296, 16.474], [0.777, 7.456, 15.883], [9.65, 5.645, 16.841], [1.667, 9.867, 14.358], [0.348, 0.643, 16.483], [0.483, 6.353, 20.454], [1.846, 5.128, 17.105], [3.659, 0.062, 18.887], [7.796, 1.149, 16.184], [6.908, 3.371, 15.017], [7.412, 9.98, 16.929], [5.556, 4.294, 17.098], [6.06, 6.215, 17.107], [7.137, 5.97, 18.714], [3.89, 3.56, 15.074], [7.44, 8.742, 19.581], [0.361, 9.308, 15.82], [9.148, 8.882, 17.006], [3.671, 4.235, 16.67], [2.982, 9.845, 13.141], [6.181, 0.105, 18.232], [4.546, 9.891, 14.122], [3.646, 7.622, 18.765], [5.408, 7.505, 20.546]]}, "structure_after_r2SCAN": {"cell_angstrom": [10.5, 10.5, 30.0], "elements": "O O Si O O O O O O Si Si O Si Si Si O O O Si O O O Si O O O Si Si O O Si O O O Si O Si O O Si O O O O O Si O Si O Si Si O O Si Si Si O O O O O Si O O O O Si Si O O O O Hf O O Hf Hf O O Hf O O O Hf O O O O O O O O O Hf O O O Hf Hf O O Hf O Hf O O Hf O Hf O Hf O O O Hf O Hf Hf O O O O O Hf Hf O Hf Hf Hf Hf O O O O O O Hf O O O O Hf O O O O O Sr O O Ta O O O Sr Ta O Ta O O O Ta O Ta Ta O O O O", "tags": "0111101110000010111110111110000101101110001000100110001101101110110101012112212111112221121122221122211112222121211112222211211211111122112222221111111111111111111111111", "positions_angstrom": [[4.499, 5.243, 8.233], [1.887, 2.391, 9.92], [5.745, 4.475, 12.282], [8.594, 5.221, 21.004], [0.641, 7.891, 12.662], [5.368, 9.921, 8.063], [6.763, 5.58, 12.986], [7.39, 9.961, 10.252], [1.842, 7.362, 10.376], [0.792, 3.009, 8.884], [7.914, 2.068, 6.609], [8.447, 5.785, 8.743], [2.76, 0.124, 5.869], [0.438, 2.083, 6.099], [8.802, 6.767, 9.956], [2.792, 8.955, 5.456], [1.625, 5.557, 12.36], [9.237, 8.242, 9.381], [0.903, 6.729, 11.541], [7.563, 7.026, 10.969], [9.812, 0.374, 9.808], [0.823, 3.657, 5.714], [3.327, 7.974, 10.588], [5.808, 1.284, 10.058], [6.269, 8.218, 13.026], [8.128, 1.803, 11.276], [1.793, 1.997, 11.493], [3.788, 9.513, 8.257], [1.086, 4.467, 8.165], [6.609, 2.054, 5.604], [2.963, 7.455, 6.286], [4.506, 6.962, 10.204], [4.731, 3.863, 5.979], [6.118, 3.104, 12.925], [4.522, 5.365, 9.838], [4.02, 1.155, 5.451], [2.893, 4.615, 12.043], [9.257, 9.382, 11.82], [3.376, 8.285, 12.199], [8.201, 5.135, 7.286], [9.337, 1.757, 5.856], [6.716, 5.608, 6.717], [0.225, 1.786, 11.851], [8.079, 3.522, 7.314], [2.84, 0.066, 7.488], [6.01, 0.874, 8.479], [5.763, 4.667, 10.626], [5.057, 2.26, 6.137], [9.622, 5.495, 6.516], [9.606, 1.757, 10.671], [6.893, 0.759, 11.147], [3.342, 8.028, 7.764], [1.396, 0.926, 5.409], [5.08, 5.308, 6.704], [9.705, 8.512, 13.083], [7.285, 7.035, 12.577], [7.493, 1.018, 7.8], [2.589, 0.626, 11.885], [4.27, 5.084, 12.706], [1.676, 6.366, 6.303], [3.149, 4.729, 10.424], [6.142, 9.668, 13.75], [9.89, 3.03, 9.701], [4.261, 6.503, 5.906], [3.5, 9.403, 9.849], [10.05, 6.201, 10.832], [0.707, 5.04, 6.653], [8.955, 9.573, 10.243], [0.707, 1.94, 7.681], [2.478, 3.108, 12.403], [5.08, 1.998, 7.75], [6.497, 0.272, 12.62], [9.037, 4.956, 23.169], [5.464, 10.392, 20.975], [7.934, 3.538, 18.308], [3.786, 2.369, 24.274], [7.286, 2.37, 24.276], [2.293, 2.513, 20.37], [5.534, 6.318, 24.65], [1.949, 0.933, 17.906], [6.033, 8.399, 17.437], [0.661, 10.445, 19.155], [8.589, 0.527, 18.581], [0.453, 1.295, 20.642], [0.282, 9.092, 22.893], [9.038, 3.513, 24.698], [3.785, 9.091, 22.89], [6.861, 9.708, 15.172], [9.451, 3.694, 16.058], [3.789, 6.37, 22.691], [8.694, 7.28, 13.343], [9.718, 9.461, 14.368], [7.28, 9.09, 22.892], [9.03, 10.204, 23.176], [7.283, 6.371, 22.691], [9.031, 1.07, 24.649], [3.618, 5.11, 19.062], [9.542, 9.194, 19.274], [5.533, 10.208, 23.179], [7.29, 3.841, 22.883], [2.034, 3.511, 24.692], [1.828, 4.109, 19.166], [7.322, 6.239, 15.991], [7.31, 6.992, 20.681], [0.508, 7.687, 18.778], [0.286, 6.372, 22.69], [5.538, 4.958, 23.168], [5.534, 1.073, 24.655], [0.282, 7.615, 24.279], [9.253, 10.419, 21.005], [3.784, 7.616, 24.279], [5.719, 5.21, 21.035], [9.029, 8.759, 24.704], [2.052, 7.532, 20.881], [9.271, 2.366, 17.404], [2.073, 10.706, 21.196], [5.164, 9.197, 19.194], [0.284, 2.368, 24.273], [2.033, 6.316, 24.646], [3.788, 3.84, 22.881], [2.034, 1.069, 24.646], [0.281, 1.121, 22.69], [9.344, 7.687, 20.722], [7.351, 0.804, 20.315], [7.28, 7.615, 24.28], [1.963, 5.095, 21.052], [3.827, 6.443, 20.54], [2.033, 10.203, 23.174], [2.278, 7.457, 17.45], [3.952, 1.389, 20.643], [2.805, 2.863, 17.593], [0.434, 2.448, 18.742], [5.836, 2.352, 20.328], [8.555, 2.387, 20.634], [3.791, 1.121, 22.692], [2.033, 8.758, 24.702], [7.299, 3.896, 20.132], [2.101, 9.548, 17.002], [7.281, 1.121, 22.693], [0.286, 3.841, 22.879], [5.531, 8.762, 24.708], [2.037, 4.955, 23.168], [9.034, 6.318, 24.648], [5.536, 3.515, 24.694], [0.16, 5.21, 19.323], [4.002, 6.592, 16.574], [0.74, 7.662, 16.033], [9.679, 5.874, 16.988], [1.717, 9.859, 14.441], [0.346, 0.857, 16.557], [0.487, 6.613, 20.578], [1.777, 5.41, 17.278], [3.648, 0.3, 18.97], [7.818, 1.347, 16.264], [7.113, 3.662, 15.091], [7.401, 10.191, 17.014], [5.438, 4.523, 16.869], [6.004, 6.412, 17.18], [6.982, 6.126, 18.83], [3.265, 4.04, 15.001], [7.434, 8.938, 19.654], [0.344, 9.508, 15.905], [9.15, 9.131, 17.094], [3.494, 4.514, 16.649], [2.968, 9.827, 13.154], [6.172, 0.328, 18.309], [4.561, 10.027, 14.066], [3.638, 7.878, 18.9], [5.405, 7.756, 20.68]]}, "run_times": ["melt and quench of 2 cells with the learned potential PET-MAD, 64 runs (169 atoms): 2,132 to 3,980 s each on 4 vCPUs (AMD EPYC, Intel Xeon).", "r²SCAN relaxation, 128 runs (169 atoms): 130 to 752 s each on 16 vCPUs (AMD EPYC, Intel Xeon).", "HSE06 single point, 4 runs (169 atoms): 419 to 652 s each on 16 vCPUs (AMD EPYC)."]}